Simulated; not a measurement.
{"series": "A radical breaks one of a surface atom's bonds (the etchant: X; the surface: Si(110), with one H on each top Si atom; the site: 1; the bond: to *Si (a back bond); the atom's end groups: X; the atom's bonds to the solid: 3; the atom that the radical attacks: the reacting one)", "what_changes": "the halogen X", "about": "These values are gathered from the members' own records, and the series may have further members that aren't given here. A pair of members is compared in the methods that have both. The methods disagree on it if two put it in opposite orders, each by more than any stated margin, and it's otherwise too close to tell if one is within that margin. Signs are counted likewise. A percentage is null where the mean size is within the margin. Agreement between methods doesn't show that they're right.", "quantities": [{"quantity": "the largest rise on the whole way from the reactants to the products, any desorption included, in eV", "methods_and_checks": ["Plane-wave PAW DFT on slabs in the DFT code, with no zero-point terms. A learned potential proposed the structures, r²SCAN+rVV10 converged them, and any other method is a single point on those. For five abstractions of H from silanes and germane by H or Br atoms in the gas, whose measured activation energies are 0.03 to 0.22 eV, r²SCAN+rVV10 and HSE06-D3(BJ) gave no barrier, and CCSD(T) on r²SCAN+rVV10's paths was 67% too low, so all missed our mark. The highest step of one atom's removal didn't predict the measured activation energies of eight whole etches of Si and SiO₂, and missed our mark. Three of those, all by halogens or their atoms, had a stage for which no path to a stable product was found, and the other five were off by 0.8 eV on average (about 80%). RPBE has no dispersion term, so can put a state that dispersion binds, as it does a large adsorbed molecule, far too high. The methods' agreement is therefore also counted without it. A value “on a cluster” is a hybrid's on the slab, corrected to the named method on a cluster that is cut from it, and so isn't independent of that hybrid's."], "members": [{"member": "Cl", "note": "No saddle was found. Its own record lists a doubt.", "r²SCAN+rVV10": 0.0}, {"member": "Br", "note": "The etchant first binds elsewhere (Si58–Br85), so the path includes its moves there and back."}, {"member": "I", "note": "Its own record lists a doubt.", "r²SCAN+rVV10": 0.75, "CCSD(T) on a cluster": 0.83, "HSE06-D3(BJ)": 0.77, "rev-vdW-DF2": 0.64, "RPBE": 0.9, "ωB97M-V on a cluster": 0.91}]}, {"quantity": "the reaction energy, in eV", "methods_and_checks": ["Plane-wave PAW DFT on slabs in the DFT code, with no zero-point terms. A learned potential proposed the structures, r²SCAN+rVV10 converged them, and any other method is a single point on those. For five abstractions of H from silanes and germane by H or Br atoms in the gas, whose measured activation energies are 0.03 to 0.22 eV, r²SCAN+rVV10 and HSE06-D3(BJ) gave no barrier, and CCSD(T) on r²SCAN+rVV10's paths was 67% too low, so all missed our mark. The highest step of one atom's removal didn't predict the measured activation energies of eight whole etches of Si and SiO₂, and missed our mark. Three of those, all by halogens or their atoms, had a stage for which no path to a stable product was found, and the other five were off by 0.8 eV on average (about 80%). RPBE has no dispersion term, so can put a state that dispersion binds, as it does a large adsorbed molecule, far too high. The methods' agreement is therefore also counted without it. A value “on a cluster” is a hybrid's on the slab, corrected to the named method on a cluster that is cut from it, and so isn't independent of that hybrid's."], "members": [{"member": "Cl", "note": "Its own record lists a doubt.", "r²SCAN+rVV10": -1.73, "CCSD(T) on a cluster": -1.51, "HSE06-D3(BJ)": -1.66, "rev-vdW-DF2": -1.7, "RPBE": -1.37, "ωB97M-V on a cluster": -1.67}, {"member": "Br", "note": "Its own record lists a doubt.", "r²SCAN+rVV10": -1.11, "HSE06-D3(BJ)": -1.07, "rev-vdW-DF2": -1.08, "RPBE": -0.7, "ωB97M-V on a cluster": -0.95}, {"member": "I", "note": "Its own record lists a doubt.", "r²SCAN+rVV10": -0.38, "CCSD(T) on a cluster": -0.26, "HSE06-D3(BJ)": -0.46, "rev-vdW-DF2": -0.4, "RPBE": 0.04, "ωB97M-V on a cluster": -0.27}], "agreement": {"margin": 0.03, "all methods but CCSD(T) on a cluster and RPBE and ωB97M-V on a cluster": {"on_each_member's_sign": {"agree": 3, "disagree": 0}, "on_each_pair's_order": {"agree": 3, "disagree": 0}}, "all methods": {"on_each_member's_sign": {"agree": 2, "disagree": 1}, "on_each_pair's_order": {"agree": 3, "disagree": 0}}, "HSE06-D3(BJ) against r²SCAN+rVV10": {"on_each_member's_sign": {"agree": 3, "disagree": 0}, "on_each_pair's_order": {"agree": 3, "disagree": 0}, "mean_difference": 0.01, "mean_absolute_difference_as_percent_of_the_mean_size": 5.9, "mean_absolute_difference_in_changes_between_members_as_percent_of_their_mean_size": 11.1}, "rev-vdW-DF2 against r²SCAN+rVV10": {"on_each_member's_sign": {"agree": 3, "disagree": 0}, "on_each_pair's_order": {"agree": 3, "disagree": 0}, "mean_difference": 0.0133, "mean_absolute_difference_as_percent_of_the_mean_size": 2.5, "mean_absolute_difference_in_changes_between_members_as_percent_of_their_mean_size": 3.7}, "RPBE against r²SCAN+rVV10": {"on_each_member's_sign": {"agree": 2, "disagree": 1}, "on_each_pair's_order": {"agree": 3, "disagree": 0}, "mean_difference": 0.397, "mean_absolute_difference_as_percent_of_the_mean_size": 37.0, "mean_absolute_difference_in_changes_between_members_as_percent_of_their_mean_size": 4.4}, "ωB97M-V on a cluster against r²SCAN+rVV10": {"on_each_member's_sign": {"agree": 3, "disagree": 0}, "on_each_pair's_order": {"agree": 3, "disagree": 0}, "mean_difference": 0.11, "mean_absolute_difference_as_percent_of_the_mean_size": 10.2, "mean_absolute_difference_in_changes_between_members_as_percent_of_their_mean_size": 7.4}, "CCSD(T) on a cluster against r²SCAN+rVV10": {"on_each_member's_sign": {"agree": 2, "disagree": 0}, "on_each_pair's_order": {"agree": 1, "disagree": 0}, "mean_difference": 0.17, "mean_absolute_difference_as_percent_of_the_mean_size": 16.1, "mean_absolute_difference_in_changes_between_members_as_percent_of_their_mean_size": 7.4}}}, {"quantity": "the adsorption energy, in eV", "methods_and_checks": ["Plane-wave PAW DFT on slabs in the DFT code, with no zero-point terms. A learned potential proposed the structures, r²SCAN+rVV10 converged them, and any other method is a single point on those. For five abstractions of H from silanes and germane by H or Br atoms in the gas, whose measured activation energies are 0.03 to 0.22 eV, r²SCAN+rVV10 and HSE06-D3(BJ) gave no barrier, and CCSD(T) on r²SCAN+rVV10's paths was 67% too low, so all missed our mark. The highest step of one atom's removal didn't predict the measured activation energies of eight whole etches of Si and SiO₂, and missed our mark. Three of those, all by halogens or their atoms, had a stage for which no path to a stable product was found, and the other five were off by 0.8 eV on average (about 80%). RPBE has no dispersion term, so can put a state that dispersion binds, as it does a large adsorbed molecule, far too high. The methods' agreement is therefore also counted without it. A value “on a cluster” is a hybrid's on the slab, corrected to the named method on a cluster that is cut from it, and so isn't independent of that hybrid's."], "members": [{"member": "Br", "note": "Its own record lists a doubt.", "r²SCAN+rVV10": -0.51, "HSE06-D3(BJ)": -0.48, "rev-vdW-DF2": -0.6, "RPBE": -0.28, "ωB97M-V on a cluster": -0.33}, {"member": "I", "note": "Its own record lists a doubt.", "r²SCAN+rVV10": -0.54, "CCSD(T) on a cluster": -0.37, "HSE06-D3(BJ)": -0.58, "rev-vdW-DF2": -0.61, "RPBE": -0.26, "ωB97M-V on a cluster": -0.4}], "agreement": {"margin": 0.03, "all methods but RPBE and ωB97M-V on a cluster and CCSD(T) on a cluster": {"on_each_member's_sign": {"agree": 2, "disagree": 0}, "on_each_pair's_order": {"agree": 0, "disagree": 0, "too_close_to_tell": 1}}, "all methods": {"on_each_member's_sign": {"agree": 2, "disagree": 0}, "on_each_pair's_order": {"agree": 0, "disagree": 0, "too_close_to_tell": 1}}, "HSE06-D3(BJ) against r²SCAN+rVV10": {"on_each_member's_sign": {"agree": 2, "disagree": 0}, "on_each_pair's_order": {"agree": 0, "disagree": 0, "too_close_to_tell": 1}, "mean_difference": -0.005, "mean_absolute_difference_as_percent_of_the_mean_size": 6.7, "mean_absolute_difference_in_changes_between_members_as_percent_of_their_mean_size": 233.3}, "rev-vdW-DF2 against r²SCAN+rVV10": {"on_each_member's_sign": {"agree": 2, "disagree": 0}, "on_each_pair's_order": {"agree": 0, "disagree": 0, "too_close_to_tell": 1}, "mean_difference": -0.08, "mean_absolute_difference_as_percent_of_the_mean_size": 15.2, "mean_absolute_difference_in_changes_between_members_as_percent_of_their_mean_size": 66.7}, "RPBE against r²SCAN+rVV10": {"on_each_member's_sign": {"agree": 2, "disagree": 0}, "on_each_pair's_order": {"agree": 0, "disagree": 0, "too_close_to_tell": 1}, "mean_difference": 0.255, "mean_absolute_difference_as_percent_of_the_mean_size": 48.6, "mean_absolute_difference_in_changes_between_members_as_percent_of_their_mean_size": 166.7}, "ωB97M-V on a cluster against r²SCAN+rVV10": {"on_each_member's_sign": {"agree": 2, "disagree": 0}, "on_each_pair's_order": {"agree": 0, "disagree": 0, "too_close_to_tell": 1}, "mean_difference": 0.16, "mean_absolute_difference_as_percent_of_the_mean_size": 30.5, "mean_absolute_difference_in_changes_between_members_as_percent_of_their_mean_size": 133.3}}}]}